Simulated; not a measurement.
{"formula": "Zr3N4", "space_group": "I-43d", "property": "point defect", "of": {"defect": "N vacancy"}, "method": {"name": "DD-RSH-CAM supercell at one k-point, with the atoms held where r²SCAN left them after a search in PBEsol, and corrected for its size", "program": "VASP 6.6.1, with our DFT code for the band gap and the permittivities, and pydefect 0.10.1 for the correction", "known_error": "Seven anion vacancies' levels were 0.2 eV from measured ones on average."}, "notes": ["Charges from +3 to +1 were calculated, in a supercell of 56 atoms whose images lie 9.6 Å apart. There, at one mean-value k-point, away from Γ, VASP relaxed five defect structures with PBEsol, and then, with r²SCAN, the best at each charge that the defect held. A relaxation stops, often at its first step in the second functional, once it is predicted to gain under 4 meV more in the first or 8 meV in the second, and that gain is counted. One that runs out of steps may have up to 50 meV left. The size correction (after Kumagai and Oba) uses a static permittivity of 44.", "VASP then ran DD-RSH-CAM on three of the defect's structures and on the perfect cell, with the atoms held. Those are the states that were stable in r²SCAN or might become so, and the hybrid hasn't tested any other charge. The valence-band top is the perfect cell's highest level, moved by r²SCAN's step from its k-point to the true top, and the gap of 1.4 eV is DD-RSH-CAM's by our DFT code. DD-RSH-CAM's share of exact exchange falls from 100% at short range to 9% at long range, which is the inverse of the crystal's electronic permittivity, and is half way between at 0.3 Å. Where a band edge is made of d levels whose shell isn't full, DD-RSH-CAM's gap can be far too wide: by 1 to 3 eV in the monoxides from MnO to NiO (Liu et al., 2020, J. Phys.: Condens. Matter 32, 015502). In our tests it is 0.7 eV too wide in TiO₂, whose shell is empty, and in LiCoO₂, whose cobalt has no moment, it is 6.5 eV where HSE06 gives 4.2.", "The remaining notes are on the crystal's structure and ground state.", "The measured crystal that matches it was made under high pressure, and may be only metastable at normal pressure.", "A real form can lie above another if it is made at high pressure or temperature. DFT can also misrank two forms, as r²SCAN puts rutile above anatase, and hcp Co above bcc."], "caution": "Some of these results are doubtful; see the notes after them.", "values": {"host_band_gap_eV": 1.44, "stable_charges": [3, 2, 1, 0], "further_charges_may_be_stable": true, "transition_levels": [{"charges": "+3/+2", "above_valence_band_eV": 0.58, "below_conduction_band_eV": 0.87}, {"charges": "+2/+1", "above_valence_band_eV": 0.8, "below_conduction_band_eV": 0.65}, {"charges": "+1/0", "above_valence_band_eV": 1.44, "below_conduction_band_eV": 0.0, "kind": "shallow donor"}]}, "structure": {"cell": {"a": 6.776}, "sites": [["Zr", "12a", 0.375, 0, 0.25], ["N", "16c", 0.0647, 0.0647, 0.0647]], "relaxed_in": "r²SCAN", "starting_structure": "a measured one from the Crystallography Open Database"}, "ground_state": {"method": "r²SCAN", "program": "our DFT code", "energy_above_hull_meV_per_atom": 61, "magnetic_order": "none"}, "notes_on_the_results": {"notes": ["As the Fermi level rises through the gap, the defect's charge goes from +3 to +2, then +1, then 0. (+3/+2) lies 0.58 eV above the valence-band top and 0.87 eV below the conduction-band bottom. (+2/+1) lies 0.80 eV above the valence-band top and 0.65 eV below the conduction-band bottom. (+1/0) is shallow: no supercell had that charge, and a hydrogen-like model with a calculated band mass of 0.43 free-electron masses binds it by under 0.01 eV. No negative state was found to be stable in the gap.", "Counting from the valence-band top, the study from r²SCAN's energies, in HSE06's gap of 1.6 eV, has (+3/+2) at 0.66 eV; (+2/+1) at 0.94 eV; (+1/0) shallow, under 0.01 eV from the conduction-band bottom by a hydrogen-like model. That puts (+3/+2) 0.90 eV and (+2/+1) 0.62 eV below HSE06's conduction-band bottom.", "At a charge of +3, its 6 nearest Zr (at first 2.22 to 2.49 Å away) move about 0.1 Å outwards, and its 3 nearest N (at first 2.66 Å away) move about 0.3 Å inwards. At a charge of +2, with one unpaired electron and 52% of the atoms' spin on three Zr, its 6 nearest Zr (at first 2.22 to 2.49 Å away) move about 0.1 Å outwards, and its 3 nearest N (at first 2.66 Å away) move about 0.15 Å inwards. At a charge of +1, its 6 nearest Zr (at first 2.22 to 2.49 Å away) move about 0.05 Å outwards, and its 3 nearest N (at first 2.66 Å away) move about 0.1 Å inwards.", "No run was made at a charge of 0, so a deeper state there isn't ruled out. No run was made at a negative charge, since the search stops where PBEsol shows no level of the defect's own for more electrons, so such a state isn't ruled out. No search was made for a distortion that traps its electron on the host's atoms, and one so light is taken to stay free.", "A shallow level's depth isn't the hybrid's own, since the model takes its mass and permittivity from the study in r²SCAN. The charge +2 is stable by only 0.11 eV, which is within this method's error, so it may not be stable at all.", "The remaining notes are on the crystal's structure and ground state.", "The crystal lies 61 meV per atom above another structure of this formula, one from the Materials Project in space group Pnma.", "At its size, the gap in r²SCAN is typically 20 to 40% too narrow, by our tests, and can be under half the real one."]}, "run_times": {"this_property": ["Our DFT code, r²SCAN DFPT permittivity and Born charges with their ground state (14 atoms, 6×6×6 k-mesh, further k-points of its own for the field's response): 17 s on 16 vCPUs (AMD EPYC).", "Our DFT code, RPA@r²SCAN dielectric matrix at one q-point with its ground state (14 atoms, 2×2×2 k-mesh, 649 empty bands, 150 eV screening cutoff): 5 s on 16 vCPUs (AMD EPYC).", "Our DFT code, DD-RSH-CAM single point (14 atoms, 5×5×5 k-mesh): 32 s on 16 vCPUs (Intel Xeon).", "Our DFT code, DD-RSH-CAM's screened stand-in single point with band energies (14 atoms, 5×5×5 k-mesh, bands at 1 k-point): 37 s on 16 vCPUs (Intel Xeon).", "Our DFT code, r²SCAN single point (14 atoms, 4×4×4 k-mesh): 8 s on 4 vCPUs (AMD EPYC).", "Our DFT code, HSE06 single point with band energies (14 atoms, 5×5×5 k-mesh, bands at 1 k-point): 42 s on 16 vCPUs (AMD EPYC).", "Our DFT code, r²SCAN single point with band energies (14 atoms, 5×5×5 k-mesh, bands at 4 k-points): 7 s on 4 vCPUs (AMD EPYC).", "Our DFT code, r²SCAN DFPT Γ-point phonons, permittivity and Born charges with their ground state (14 atoms, 6×6×6 k-mesh, further k-points of its own for the field's response): 42 s on 16 vCPUs (AMD EPYC).", "pydefect, finite-size charge corrections, 11 runs: 2 to 4 s each on 4 vCPUs, summing to 26 s.", "Its runs, timed or not, include those on the perfect crystal, and the semilocal search for the defect's structures."]}}